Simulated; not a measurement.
{"step": "CHC* → CH* + C*", "face": "tetragonal MoSi₂(112)", "about": "Part of a network of reactions for the thermal atomic layer deposition of MoSi2 on itself. The slab was cut from the crystal at rev-vdW-DF2's lattice (a = 3.215, c = 7.867 Å), and is 8.3 Å thick, with its lowest 57% of atoms held and Si outermost. In rev-vdW-DF2 it had the lowest surface energy of 19 endings of 9 low-index faces that aren't polar, each in its smallest cell, at chemical potentials midway between those of the film's equilibria with its two neighbouring solids. In rev-vdW-DF2's tests of this slab with Cl, CO and an adatom, a finer k-mesh than the energies' moved an energy of adsorption by up to 0.02 eV (1.8%), a wider cell (where the site was the same) by 0.03 eV (2.3%), and more held layers by 0.09 eV (7.4%), where the percentages are of those energies' mean size. Its outer atoms shift off their symmetric places, in patterns that lie within 0.02 eV a cell of one another. The film is taken to be this form of the crystal, though it may grow in another, or be amorphous.", "method": "Plane-wave PAW DFT in our DFT code. rev-vdW-DF2 made the structures and vibrations, from starts that learned potentials proposed, and r²SCAN+rVV10, optB88-vdW and RPBE are single points on those structures. optB88-vdW is close kin to rev-vdW-DF2, so their agreement shows little, and RPBE has no dispersion, so it binds large fragments too weakly. A star marks what is adsorbed. Each fragment is alone in its cell on a clean face, where a film that grows is crowded and rough. Energies are electronic, with no zero-point energy unless they say so. The slab is Mo24Si60, with its lowest 48 atoms held, in a cell of 1.24 nm² by 22.5 Å, with a dipole correction. Its k-mesh is 2×2 shifted for structures and 3×3 for energies, which are extrapolated from a Gaussian smearing of 0.2 eV. Each energy had a search for lower electronic states. rev-vdW-DF2's also tested for a magnet, and the other methods have spin only where it found one. Wavenumbers are with the slab held still, so by the reduced mass the stretch of a bond to one of its atoms is too low, by up to about half where that atom is much the lighter. Reactants and products are each at their lowest found, and apart, from runs that aren't among those timed here. Atoms count as bonded within 1.22 times the sum of their covalent radii plus 0.1 Å, and hollows of different stacking aren't told apart.", "search": "The learned potential PET-MAD began 18 scans and 40 guesses with the bonds half made, and refined the lowest, which it also tried at 24 other places. Another learned potential climbed from 32 copies of the lowest tops. DFT tried 3 of the lowest paths, and a lower one may exist. Moves between sites and conformers are taken to be faster than the step. One calculator jumped between all these structures, which is the likely cause of any warning on its trajectory's energy.", "known_errors": ["Against 15 barriers of small molecules on Ru, Rh, Ir and NiAl, derived from measurements (three are those of functionals that match molecular beams, one of them RPBE), the mean absolute error was 0.41 eV (46% of the mean size) in rev-vdW-DF2, 0.50 (55%) in r²SCAN+rVV10, 0.35 (39%) in optB88-vdW and 0.16 (18%) in RPBE. On average rev-vdW-DF2 put the 7 from the gas 0.56 eV (77%) too low, the 5 splittings on the surface 0.29 eV (31%) too low and the 3 recombinations 0.28 eV (22%) too high. In rev-vdW-DF2, 29 differences between them of over 0.2 eV (0.87 on average) were 58% off, and 86% had the right sign. So rev-vdW-DF2 missed our pass mark (0.2 eV and 25%, with differences under 50% off and 85% right in sign). RPBE met it. Trends between faces are barely tested. No measured case had a halogen, a precursor or a large ligand, or was on Mo or a silicide.", "A random 162 steps were searched again on PET-MAD alone, about three times as hard and from another seed. In rev-vdW-DF2 its top was over 0.1 eV lower (about 14% of a typical barrier) in 24, and that much higher in 11. Only 10 of the lower ones were converged saddles that lead to the products, and those were at most 0.5 eV lower.", "As a test of the program alone, VASP made r²SCAN+rVV10 single points on the same structures for 1099 steps of smaller fragments without spin. Its barriers differed from our DFT code's by a mean 0.004 eV (0.6% of their mean size), and by at most 0.03."], "outcome": "The top is a saddle that was converged on DFT's forces, with a negative curvature along its mode. DFT relaxations from its two sides gave the structures before and after it. Those could stop at 0.05 eV/Å, so either may be a shelf and no true minimum.", "top_above_the_reactants_eV": {"rev-vdW-DF2": 2.09, "r²SCAN+rVV10": 2.28, "optB88-vdW": 2.05, "RPBE": 2.16, "range": "0.23 eV, 11% of their mean size (0.23 eV without RPBE)"}, "reaction_energy_eV": {"rev-vdW-DF2": 0.61, "r²SCAN+rVV10": 0.64, "optB88-vdW": 0.55, "RPBE": 0.65, "range": "0.10 eV, 16% of their mean size (0.09 eV without RPBE)", "signs": "agree"}, "rates": {"about": "By transition-state theory, at kT/h over the highest in free energy of the top and the two sides, with no tunnelling, diffusion or count of equivalent paths. Where two fragments meet, a constant is per site, and is to be multiplied by both coverages. The adsorbate's atoms vibrate harmonically on a rigid slab, with imaginary modes and those under 50 cm⁻¹ raised to that, which understates the entropy of what is loosely bound.", "°C": [200, 300, 400], "forward": {"rev-vdW-DF2_zero_point_change_to_the_top_eV": -0.08, "rev-vdW-DF2_prefactor_over_the_top_at_300_°C_per_s": "1.3e+13", "log10_rate_constant_per_s": {"rev-vdW-DF2": [-8.4, -4.6, -1.9], "r²SCAN+rVV10": [-10.4, -6.3, -3.3], "optB88-vdW": [-8.0, -4.2, -1.6], "RPBE": [-9.1, -5.2, -2.4], "range": [2.4, 2.1, 1.7], "range_without_RPBE": [2.4, 2.1, 1.7]}}, "backward": {"rev-vdW-DF2_zero_point_change_to_the_top_eV": -0.04, "rev-vdW-DF2_prefactor_over_the_top_at_300_°C_per_s": "9.8e+12", "log10_rate_constant_per_s": {"rev-vdW-DF2": [-2.4, 0.4, 2.3], "r²SCAN+rVV10": [-4.1, -1.1, 1.1], "optB88-vdW": [-2.6, 0.1, 2.1], "RPBE": [-2.6, 0.1, 2.1], "range": [1.7, 1.5, 1.2], "range_without_RPBE": [1.7, 1.5, 1.2]}}}, "in_rev-vdW-DF2": {"apart": {"CHC*": "C to 1 Mo and 2 Si; C to 1 Mo and 1 Si", "CH*": "C to 1 Mo and 2 Si", "C*": "C to 1 Mo and 2 Si"}, "along_the_path": {"before": {"eV_against_the_top_on_the_structures_mesh": -0.96, "parting_C1–C2_Å": 1.35, "bonded": "C to 1 Mo and 1 Si (×2)"}, "top": {"eV_against_the_top_on_the_structures_mesh": 0.0, "parting_C1–C2_Å": 1.85, "bonded": "C to 1 Mo and 2 Si (×2)"}, "after": {"eV_against_the_top_on_the_structures_mesh": -0.82, "parting_C1–C2_Å": 2.55, "bonded": "C to 1 Mo and 2 Si (×2)"}}, "at_the_top": {"bonds_to_the_slab_Å": {"C1–Si(s)": [1.8, 1.83], "C1–Mo(s)": [2.17], "C2–Si(s)": [1.89, 1.92], "C2–Mo(s)": [2.32]}, "own_bonds_Å": {"C1–C2": 1.85, "C2–H3": 1.09}, "bader_charge_e": -2.94, "bader_charges_e": {"C1": -1.71, "C2": -1.31, "H3": 0.08}, "work_function_eV": {"clean": 4.58, "with_it": 4.48}, "d_band_centre_of_the_bonded_atoms_when_clean_eV": -0.28, "largest_move_of_a_slab_atom_Å": 0.59, "wavenumbers_cm-1": "368i 317 413 486 533 695 822 934 3041", "structure_Å": "C1 0.00 0.00 0.51; C2 -1.34 1.26 0.70; H3 -1.80 1.11 1.69; Mo(s) -1.44 -0.20 -1.10; Si(s) 1.03 -1.19 -0.41; Si(s) 0.45 1.73 0.37; Si(s) -2.42 2.32 -0.49"}}, "doubts": ["Some of these results are doubtful; see the notes after them."], "notes_on_the_results": {"doubts": ["CH* moves distant atoms of the slab by up to 0.46 Å, so its energy may include a change of the face itself.", "C* moves distant atoms of the slab by up to 0.43 Å, so its energy may include a change of the face itself."]}, "run_times": ["a search for a fragment's poses with the learned potential PET-MAD (87 atoms): 300 s on 16 vCPUs (AMD EPYC).", "a search for a step's saddles with the learned potential PET-MAD (87 atoms): 435 s on 16 vCPUs (AMD EPYC).", "rev-vdW-DF2 search for a saddle and its ends in our DFT code, with the learned potential PET-MAD choosing the steps (87 atoms): 835 s on 16 vCPUs (AMD EPYC).", "rev-vdW-DF2 relaxation of a slab in our DFT code (84 atoms): 23 s on 16 vCPUs (AMD EPYC).", "rev-vdW-DF2 single point on a slab in our DFT code, with a search for lower electronic states, 3 runs (84 to 87 atoms): 14 to 304 s each on 16 vCPUs (AMD EPYC).", "r²SCAN+rVV10 single point on a slab in our DFT code, with a search for lower electronic states, 2 runs (84 to 87 atoms): 67 to 144 s each on 16 vCPUs (AMD EPYC).", "optB88-vdW single point on a slab in our DFT code, with a search for lower electronic states, 2 runs (84 to 87 atoms): 36 to 62 s each on 16 vCPUs (AMD EPYC).", "RPBE single point on a slab in our DFT code, with a search for lower electronic states, 2 runs (84 to 87 atoms): 15 to 37 s each on 16 vCPUs (AMD EPYC).", "searches for saddles and their ends with a learned potential, and not DFT (87 atoms): 21 s on one shared H100.", "rev-vdW-DF2 force constants of an adsorbate by finite differences in our DFT code (87 atoms): 286 s on 16 vCPUs (AMD EPYC)."]}